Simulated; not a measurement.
{"formula": "NaLiMgSe2", "space_group": "P3m1", "property": "relaxed structure and formation energy", "method": {"name": "r²SCAN", "program": "dft", "known_error": "On compounds other than oxides and halides in our tests, it missed measured formation enthalpies by 0.06 eV per atom and volumes by 1.6% on average. Its competing phases and elements may have used any of our builds. Put on one zero, their energies agreed within 0.13 meV per atom in nine of ten, but about one magnetic run in fifty ended in another state."}, "notes": ["A learned potential took the relaxation's first steps, and DFT finished it. No distortion of lower symmetry was looked for, except any that an order of spins or orbitals brings, so the crystal may be unstable against one.", "The hull is built from a list of measured and predicted phases of these elements, in the same method. Most of those were relaxed by a learned potential and then loosely by DFT, which in a few left the potential's cell as it was.", "A label such as Se1 counts that element's sites, in the structure's order.", "The formation energy is relative to bcc Na, bcc Li, hcp Mg and trigonal Se.", "Our list of phases has no other structure of this formula, so none was compared.", "The gap in r²SCAN is typically 20 to 30% too narrow, by our tests."], "structure": {"cell": {"a": 4.255, "c": 7.11}, "sites": [["Na", "1a", 0, 0, 0], ["Li", "1b", "1/3", "2/3", 0.315], ["Mg", "1c", "2/3", "1/3", 0.5903], ["Se", "1b", "1/3", "2/3", 0.7135], ["Se", "1c", "2/3", "1/3", 0.2338]], "relaxed_in": "r²SCAN", "before_relaxation": {"source": "a calculated one, made by putting other elements into a structure from the Materials Project or the Crystallography Open Database and relaxing it with the learned potential PET-OMat", "space_group": "P3m1", "cell": {"a": 4.289, "c": 7.173}, "sites": [["Na", "1a", 0, 0, 0], ["Li", "1b", "1/3", "2/3", 0.3148], ["Mg", "1c", "2/3", "1/3", 0.5866], ["Se", "1b", "1/3", "2/3", 0.71], ["Se", "1c", "2/3", "1/3", 0.2308]]}}, "values": {"formation_energy_eV_per_atom": -1.428, "energy_above_hull_meV_per_atom": 0, "cohesive_energy_eV_per_atom": 3.31, "band_gap_eV": 2.83, "gap_is_direct": true, "least_direct_gap_eV": 2.83, "density_g_per_cm3": 3.16, "volume_Å3_per_atom": 22.3, "magnetic_order": "none", "dimensions_of_bonding": 3, "is_polar": true, "nearest_neighbours_Å": {"Li–Se": 2.52, "Mg–Se": 2.53, "Na–Se": 2.97}, "neighbours": {"Na": "6 Se (3 at 2.97 and 3 at 3.19 Å) [NaSe₆ octahedron, angles 84 to 92°]", "Li": "4 Se (3 at 2.52 and 1 at 2.83 Å) [LiSe₄ tetrahedron, uneven bonds, angles 103 to 115°]", "Mg": "4 Se (1 at 2.53 and 3 at 2.61 Å) [MgSe₄ tetrahedron]", "Se1": "3 Mg at 2.61 Å, 1 Li at 2.83 Å and 3 Na at 3.19 Å", "Se2": "3 Li at 2.52 Å, 1 Mg at 2.53 Å and 3 Na at 2.97 Å"}, "shortest_distances_of_other_pairs_Å": {"Li–Mg": 3.14, "Na–Li": 3.32, "Na–Mg": 3.81}, "lowest_mixture_of_other_formulas": [{"formula": "Na2Mg2Se3", "space_group": "C2/c", "share_of_atoms": 0.7, "formation_energy_eV_per_atom": -1.409, "structure_is_from": "Alexandria"}, {"formula": "Li2Se", "space_group": "Fm-3m", "share_of_atoms": 0.3, "formation_energy_eV_per_atom": -1.429, "structure_is_from": "the Materials Project"}], "energy_above_that_mixture_meV_per_atom": -13}, "notes_on_the_results": {"notes": ["Through its 6 Se, Na shares edges with 6 Na, 3 Li and 3 Mg, and corners with 6 Li and 6 Mg. Through its 4 Se, Li shares edges with 3 Na and 3 Mg, and corners with 6 Na and 6 Li (Li–Se–Li 115°). Through its 4 Se, Mg shares edges with 3 Na and 3 Li, and corners with 6 Na and 6 Mg (Mg–Se–Mg 109°).", "The relaxed crystal is itself among the listed phases, one from our own calculations.", "No moments survive from a start with parallel spins.", "The band gap is direct, at Γ."]}, "run_times": {"relaxation_and_ground_state": ["r²SCAN single point, 2 runs (5 atoms): 7 s (450 k-points) and 9 s (108 k-points, spin-polarised) on 4 vCPUs.", "r²SCAN relaxation (5 atoms, 108 k-points, 4 steps): 7 s on 4 vCPUs (Intel Xeon 6975P-C).", "r²SCAN single point with band energies, 2 runs (5 atoms, 108 k-points): 5 s (bands at 69 k-points) and 5 s (bands at 3 k-points) on 4 vCPUs (Intel Xeon 6975P-C).", "Together these used 2.2 vCPU-minutes."]}}